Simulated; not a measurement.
{"formula": "Co2ZrAl", "space_group": "Fm-3m", "property": "shifts of the vibrations at Γ with pressure", "method": {"name": "harmonic modes at Γ, from force constants by displacements in r²SCAN, in cells with 2% less and more volume, with the shape and atoms relaxed, in the same magnetic order", "program": "The DFT code, with our own scripts for the modes and their slopes", "known_error": "In our only test on a metal, Sb, the slope was nearly twice the measured one, while in 14 insulators without moments, half of 62 measured slopes, all under 10 cm⁻¹ per GPa, were met within 0.4."}, "notes": ["A Grüneisen parameter is −d ln ν/d ln V, and a slope is that times the frequency over the bulk modulus, both at zero pressure and 0 K.", "In our tests on 20 non-magnetic metals in r²SCAN, 1.5 times the k-points along each axis changed the highest line's Grüneisen parameter by 3% or less in 18, and by 10 and 14% in the other two.", "The magnetic order lowers the symmetry, and so splits some lines. Their means are given.", "In our tests, two codes' Grüneisen parameters differed by up to 0.15 for lines above 170 cm⁻¹, and mostly by up to 0.4 for those from 90 to 150, and none under 90 was compared.", "The k-points can move a metal's low modes far: in our tests a denser mesh raised one by half in one metal, and made a large imaginary one real in another.", "The remaining notes are on the crystal's structure and ground state.", "r²SCAN can give a metal moments that are too large, or that the real one lacks, and can choose the wrong order."], "caution": "Some of these results are doubtful; see the notes after them.", "structure": {"cell": {"a": 6.08}, "sites": [["Co", "8c", 0.25, 0.25, 0.25], ["Zr", "4a", 0, 0, 0], ["Al", "4b", 0.5, 0.5, 0.5]], "relaxed_in": "r²SCAN", "starting_structure": "a calculated one from the Materials Project"}, "values": {"highest_mode_slope_cm-1_per_GPa": 3.3, "highest_mode_gruneisen_parameter": 1.66, "least_gruneisen_parameter_of_modes_from_50_cm-1": 1.46, "modes": [{"frequency_cm-1": 209, "symmetry": "T2g", "allowed_in": "Raman", "gruneisen_parameter": 1.66, "slope_cm-1_per_GPa": 2.3, "kinetic_energy_and_motion": "Co 100%"}, {"frequency_cm-1": 245, "symmetry": "T1u", "allowed_in": "infrared", "gruneisen_parameter": 1.46, "slope_cm-1_per_GPa": 2.4, "kinetic_energy_and_motion": "Co 49%, Zr 47%"}, {"frequency_cm-1": 301, "symmetry": "T1u", "allowed_in": "infrared", "gruneisen_parameter": 1.66, "slope_cm-1_per_GPa": 3.3, "kinetic_energy_and_motion": "Al 85%"}], "bulk_modulus_GPa": 150}, "ground_state": {"method": "r²SCAN", "program": "dft", "energy_above_hull_meV_per_atom": 0, "magnetic_order": "antiferromagnetic"}, "notes_on_the_results": {"notes": ["If it's really a metal, free electrons largely hide the infrared lines.", "A separate calculation of its harmonic spectrum, by frozen waves, found no imaginary mode at its own wavevectors.", "The remaining notes are on the crystal's structure and ground state.", "In its magnetic order, a distortion strains the crystal by up to 2.1%, which is averaged out in the structure that is given."]}, "run_times": {"this_property": ["r²SCAN relaxation in a fixed cell, 5 runs (8 atoms, 768 k-points, spin-polarised, 1 step): 9 to 15 s each on 16 vCPUs, summing to 62 s.", "r²SCAN finite-difference Γ-point phonons with their ground state, 3 runs (8 atoms, 768 k-points, spin-polarised): 4.4 to 5.5 min each on 16 vCPUs, summing to 15 min.", "Together these used 4.2 vCPU-hours."]}}